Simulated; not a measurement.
{"formula": "MgFeAlO4", "space_group": "P4_122", "property": "refractive index and optical absorption", "method": {"name": "r²SCAN+U by independent particles, moved to HSE06's gap, without excitons, local fields, phonons or spin–orbit coupling", "program": "dft", "known_error": "We have no test on magnets, and in our tests on 54 other crystals with direct gaps over 1.2 eV, it missed the refractive index measured below the gap by 3% on average."}, "notes": ["In a magnet one shift for all transitions is crude, and those within an ion's own shell, which colour many such crystals, are missing.", "The onsets share the error of HSE06's gap. In our tests on 44 magnetic insulators of 3d metals, HSE06 missed the measured gap, mostly an edge of absorption, by 0.7 eV on average, and was usually too wide.", "The remaining notes are on the crystal's structure and ground state.", "In our tests on oxides, the gap in r²SCAN with a U missed measured ones by 0.5 eV on average, and was about as often too wide as too narrow.", "r²SCAN+U can choose the wrong magnetic order, or give one to a crystal that really has none."], "structure": {"cell": {"a": 5.864, "c": 8.246}, "sites": [["Mg", "4c", 0.2512, 0.2512, 0.375], ["Fe", "4a", 0, 0.2577, 0], ["Al", "4b", 0.5, 0.2581, 0], ["O", "8d", 0.0314, 0.2625, 0.7539], ["O", "8d", 0.2622, 0.4819, 0.9819]], "relaxed_in": "r²SCAN+U (U = 2.5 eV on Fe)", "starting_structure": "a calculated one from the Open Quantum Materials Database"}, "values": {"refractive_index_at_long_wavelengths": 1.87, "electronic_permittivity": 3.5, "refractive_index_at_589_nm": 1.91, "refractive_index_at_589_nm_by_polarisation": {"across c": 1.92, "along c": 1.91}, "birefringence_at_long_wavelengths": 0.008, "birefringence_at_589_nm": 0.01, "abbe_number": 26, "onset_of_direct_absorption_at_1_per_μm_eV": 3.69, "onset_above_band_gap_eV": 0.25, "onset_of_direct_absorption_at_10_per_μm_eV": 4.64, "direct_absorption_at_589_nm_per_μm": 0, "efficiency_of_an_ideal_solar_cell_0.5_μm_thick_by_direct_absorption_percent": 0.5}, "ground_state": {"method": "r²SCAN+U", "program": "dft", "energy_above_hull_meV_per_atom": 26, "magnetic_order": "antiferromagnetic"}, "notes_on_the_results": {"notes": ["Every transition is moved up by 1.01 eV, which makes the least direct gap 3.54 eV, as in HSE06. The band gap in HSE06 is 3.44 eV, and without phonons nothing is absorbed between the two.", "The transition across r²SCAN+U's least direct gap is forbidden or nearly so: its Kane energy 2|p|²/m is under 0.01 eV. The first transition at that point whose mean Kane energy is 1 eV or more lies 2.34 eV higher.", "Some polarisation reaches 1 per μm at 3.67 eV, and at 3.92 eV all of them do, a spread of 0.25 eV. By axis, it is first reached at 3.67 eV across c and 3.79 eV along c. In between, the strongest absorption falls back to 0.90 per μm, at 3.78 eV.", "Up to 11 eV, the mean ε₂, smoothed, has peaks of 2.4 at 5.1 eV, 4.2 at 6.1 eV and 4.3 at 6.5 eV."]}, "run_times": {"this_property": ["HSE06 single point with band energies (56 atoms, 3×3×3 k-mesh, bands at 7 k-points, spin-polarised): 3.5 min on 32 vCPUs (AMD EPYC).", "r²SCAN+U single point with independent-particle optics, 2 runs (56 atoms, 96 k-points, spin-polarised): 2.2 min (1 k-point for the optics, 119 empty bands) and 49 min (177 empty bands) on 16 vCPUs (AMD EPYC).", "Together these used 16 vCPU-hours."]}}